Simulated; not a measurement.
{"formula": "CaPd2F6", "space_group": "C2/c", "property": "electric field gradients and quadrupole couplings", "method": {"name": "r²SCAN", "program": "dft", "known_error": "In our tests on 74 crystals, 83 quadrupole couplings of various elements lay typically 10% from the measured ones, and within 25% four times in five, though small ones can be far off."}, "notes": ["The gradients are for atoms at rest. Vzz is the tensor's principal value of largest size. A coupling is the size of eQVzz/h, for the isotope's tabulated quadrupole moment Q (Stone, IAEA, INDC(NDS)-0833, 2021). A site's number counts its element's sites in the structure's order."], "caution": "Some of these results are doubtful; see the notes after them.", "values": {"sites": {"Ca": {"Vzz_1e21_V_per_m2": 3.22, "asymmetry": 0.43, "Vzz_axis": "at 78° to its shortest bond (to F)", "isotope": "43Ca", "quadrupole_coupling_size_MHz": 3.18, "highest_NQR_line_MHz": 0.668}, "Pd": {"Vzz_1e21_V_per_m2": null}, "F1": {"Vzz_1e21_V_per_m2": 16.5, "asymmetry": 0.06}, "F2": {"Vzz_1e21_V_per_m2": 11.8, "asymmetry": 0.37}, "F3": {"Vzz_1e21_V_per_m2": 13.7, "asymmetry": 0.97}}}, "structure": {"cell": {"a": 12.084, "b": 6.606, "c": 6.889, "beta": 94.35}, "sites": [["Ca", "4e", 0, 0.159, 0.25], ["Pd", "8f", 0.2434, 0.4974, 0.4795], ["F", "8f", 0.0919, 0.4044, 0.4127], ["F", "8f", 0.097, 0.0721, 0.967], ["F", "8f", 0.2476, 0.3513, 0.7327]], "relaxed_in": "r²SCAN", "starting_structure": "a calculated one from the Alexandria database"}, "ground_state": {"method": "r²SCAN", "program": "dft", "energy_above_hull_meV_per_atom": 107, "magnetic_order": "none"}, "notes_on_the_results": {"notes": ["In 10²¹ V/m², Vzz comes out as −29.7 (asymmetry 0.09) at Pd. That isn't given as a value, since it's what is left of large parts that cancel, on which our codes have disagreed.", "Where the asymmetry is near 1, Vzz's sign and axis say little.", "The remaining notes are on the crystal's structure and ground state.", "In our tests on compounds of Rh, Ir, Pd, Pt or Au with oxygen or a halogen, so narrow a gap in r²SCAN was typically 45 to 65% narrower than HSE06's, which may itself be too wide."]}, "run_times": {"this_property": ["r²SCAN single point with electric field gradients (18 atoms, 144 k-points): 10 s on 16 vCPUs (AMD EPYC)."]}}